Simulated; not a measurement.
{"formula": "WMoSe4", "space_group": "P-6m2", "property": "a calculation that gave no result", "of": {"calculation": "the study of a defect in HSE06", "settings": {"put": "Re", "on": "Mo"}}, "method": {"name": "the study of a defect in HSE06, for the crystal as relaxed in r²SCAN+rVV10", "program": "VASP 6.6.1"}, "caution": "The crystal's structure or ground state is in some doubt; see the notes after the results.", "structure": {"cell": {"a": 3.302, "c": 13.122}, "sites": [["W", "1a", 0, 0, 0], ["Mo", "1d", "1/3", "2/3", 0.5], ["Se", "2g", 0, 0, 0.3736], ["Se", "2h", "1/3", "2/3", 0.1269]], "relaxed_in": "r²SCAN+rVV10", "starting_structure": "a calculated one from the Alexandria database"}, "ground_state": {"method": "r²SCAN+rVV10", "program": "our DFT code", "energy_above_hull_meV_per_atom": 1, "magnetic_order": "none"}, "notes_on_the_results": {"notes": ["Not enough of the hybrid's runs finished soundly to give an energy.", "The remaining notes are on the crystal's structure and ground state.", "At its size, the gap in r²SCAN+rVV10 is typically 20 to 40% too narrow, by our tests, and can be under half the real one."]}, "run_times": {"this_calculation": ["Our DFT code, r²SCAN single point, 2 runs (6 atoms): 7 s (98 k-points) and 10 s (363 k-points) on 4 vCPUs (AMD EPYC).", "Our DFT code, r²SCAN single point with band energies, 3 runs (6 atoms): from 7 s (98 k-points, bands at 70 k-points) to 16 s (98 k-points, bands at 18 k-points) on 4 vCPUs, summing to 30 s.", "Our DFT code, HSE06 single point with band energies (6 atoms, 128 k-points, bands at 2 k-points): 35 s on 16 vCPUs (AMD EPYC).", "Our DFT code, r²SCAN DFPT Γ-point phonons, permittivity and Born charges with their ground state (6 atoms, 300 k-points, further k-points of its own for the field's response): 34 s on 16 vCPUs (AMD EPYC).", "pydefect, finite-size charge corrections, 15 runs: 2 to 3 s each on 4 vCPUs (AMD EPYC), summing to 44 s."]}}